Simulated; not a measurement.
{"formula": "Rb6Au3ICl2", "space_group": "C2/m", "property": "electric field gradients and quadrupole couplings", "method": {"name": "r²SCAN+rVV10", "program": "dft", "known_error": "These runs use's own PAW data, which differ from the ground state's."}, "notes": ["The gradients are for atoms at rest. Vzz is the tensor's principal value of largest size. A coupling is the size of eQVzz/h, for the isotope's tabulated quadrupole moment Q (Stone, IAEA, INDC(NDS)-0833, 2021). A site's number counts its element's sites in the structure's order.", "Spin–orbit coupling is left out, which can move the gradients at and beside Au and I. In our tests it moved some heavy elements' by next to nothing, and Bi's in Bi₂Se₃ by over half.", "The remaining notes are on the crystal's structure and ground state.", "In our tests on compounds of Rh, Ir, Pd, Pt or Au with oxygen or a halogen, the gap in r²SCAN+rVV10 was typically 30 to 50% narrower than HSE06's, which may itself be too wide."], "caution": "Some of these results are doubtful; see the notes after them.", "values": {"sites": {"Rb1": {"Vzz_1e21_V_per_m2": -0.6, "asymmetry": 0.69, "isotope": "87Rb", "quadrupole_coupling_size_MHz": 1.95, "highest_NQR_line_MHz": 1.05}, "Rb2": {"Vzz_1e21_V_per_m2": -0.87, "asymmetry": 0.19, "isotope": "87Rb", "quadrupole_coupling_size_MHz": 2.8, "highest_NQR_line_MHz": 1.41}, "Rb3": {"Vzz_1e21_V_per_m2": 0.54, "asymmetry": 0.59, "isotope": "87Rb", "quadrupole_coupling_size_MHz": 1.74, "highest_NQR_line_MHz": 0.919}, "Au1": {"Vzz_1e21_V_per_m2": -2.43, "asymmetry": 0.44, "Vzz_axis": "at 63° to its shortest bond (to Rb)", "isotope": "197Au", "quadrupole_coupling_size_MHz": 32.2, "highest_NQR_line_MHz": 16.6}, "Au2": {"Vzz_1e21_V_per_m2": -1.17, "asymmetry": 0.58, "Vzz_axis": "along b", "isotope": "197Au", "quadrupole_coupling_size_MHz": 15.5, "highest_NQR_line_MHz": 8.14}, "I": {"Vzz_1e21_V_per_m2": 2.28, "asymmetry": 0.95, "isotope": "127I", "quadrupole_coupling_size_MHz": 37.9, "highest_NQR_line_MHz": 10.1}, "Cl": {"Vzz_1e21_V_per_m2": -0.33, "asymmetry": 0.68, "isotope": "35Cl", "quadrupole_coupling_size_MHz": 0.657, "highest_NQR_line_MHz": 0.353}}}, "structure": {"cell": {"a": 21.1, "b": 4.807, "c": 9.727, "beta": 104.02}, "sites": [["Rb", "4i", 0.1698, 0, 0.0746], ["Rb", "4i", 0.1734, 0, 0.5981], ["Rb", "4i", 0.4919, 0, 0.2329], ["Au", "2a", 0, 0, 0], ["Au", "4i", 0.339, 0, 0.6714], ["I", "2c", 0, 0, 0.5], ["Cl", "4i", 0.3302, 0, 0.1627]], "relaxed_in": "r²SCAN+rVV10", "starting_structure": "a calculated one from the Alexandria database"}, "ground_state": {"method": "r²SCAN+rVV10", "program": "dft", "energy_above_hull_meV_per_atom": 73, "magnetic_order": "none"}, "notes_on_the_results": {"notes": ["By Löwdin's projections in the DFT code, Au1's d orbitals hold 9.96 electrons, and dxy + dx²−y² − (dxz + dyz)/2 − dz² is 0.00, with z along the axis of Vzz; Au2's d orbitals hold 9.96 electrons, and dxy + dx²−y² − (dxz + dyz)/2 − dz² is 0.00, with z along the axis of Vzz. These counts move charge from anions to cations, so they compare only between sites with like neighbours, and to about 0.03 electron. A positive imbalance makes Vzz more positive, but uneven p orbitals, which aren't counted, often outweigh it.", "The gradient at Au1 and Au2 is less sure than the known error says. Those of linear gold(I) were 11 to 38% too small, and those of square-planar gold(III) up to 1.9 mm/s off, most of all where the measured one is near zero.", "Where the asymmetry is near 1, Vzz's sign and axis say little."]}, "run_times": {"this_property": ["r²SCAN+rVV10 single point with electric field gradients (12 atoms, 96 k-points): 43 s on 4 vCPUs (Intel Xeon).", "r²SCAN+rVV10 single point (12 atoms, 96 k-points): 18 s on 16 vCPUs (Intel Xeon).", "Together these used 7.7 vCPU-minutes."]}}